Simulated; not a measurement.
{"series": "Ions by the loss of NH2 from IrFₙ(NH2), in the gas", "what_changes": "the number of F ligands, n", "about": "These values are gathered from the members' own records, and the series may have further members that aren't given here. A pair of members is compared in the methods that have both. The methods disagree on it if two put it in opposite orders, each by more than any stated margin, and it's otherwise too close to tell if one is within that margin. Signs are counted likewise. A percentage is null where the mean size is within the margin. Agreement between methods doesn't show that they're right.", "quantities": [{"quantity": "the threshold at 0 K of dissociative attachment, with the electron on what is lost, in eV", "methods_and_checks": ["A threshold is the least energy that an electron has to bring for the parts at rest, with no barrier or resonance calculated, and a negative one means that the step gives out energy. Single points in PySCF, in a triple-zeta basis with diffuse functions (quadruple zeta for CCSD(T)), on ωB97X-D3(BJ) structures, with a shared spin–orbit shift and, unless the value is vertical, zero-point energy. A member may never have been made. Each ion has the lowest form that any start reached. Other isomers weren't searched for, and may lie lower. Thresholds of attachment aren't checked against measurements."], "members": [{"member": "e⁻ + Ir(NH2) → Ir + NH2⁻", "ωB97M-V": 2.44, "PBE0-D3(BJ)": 2.5, "r²SCAN-D4": 2.67, "B2GP-PLYP-D3(BJ)": 2.46, "CCSD(T)": 2.38}, {"member": "e⁻ + IrF(NH2) → IrF + NH2⁻", "note": "The spin–orbit shift, which is only rough for a transition metal's ions, is 0.32 eV for this value. The quartet of IrF(NH2) lies too close to its doublet to be sure of its spin. Its own record has more doubts.", "ωB97M-V": 2.95, "PBE0-D3(BJ)": 3.19, "r²SCAN-D4": 3.27, "B2GP-PLYP-D3(BJ)": 3.09, "CCSD(T)": 3.11}, {"member": "e⁻ + IrF2(NH2) → IrF2 + NH2⁻", "ωB97M-V": 1.78, "PBE0-D3(BJ)": 2.1, "r²SCAN-D4": 2.41, "B2GP-PLYP-D3(BJ)": 2.1, "CCSD(T)": 1.98}, {"member": "e⁻ + IrF3(NH2) → IrF3 + NH2⁻", "ωB97M-V": 2.37, "PBE0-D3(BJ)": 2.65, "r²SCAN-D4": 2.83, "B2GP-PLYP-D3(BJ)": 2.49, "CCSD(T)": 2.38}], "agreement": {"margin": 0.05, "all methods": {"on_each_member's_sign": {"agree": 4, "disagree": 0}, "on_each_pair's_order": {"agree": 5, "disagree": 1}}, "PBE0-D3(BJ) against ωB97M-V": {"on_each_member's_sign": {"agree": 4, "disagree": 0}, "on_each_pair's_order": {"agree": 5, "disagree": 1}, "mean_difference": 0.225, "mean_absolute_difference_as_percent_of_the_mean_size": 9.4, "mean_absolute_difference_in_changes_between_members_as_percent_of_their_mean_size": 22.9}, "r²SCAN-D4 against ωB97M-V": {"on_each_member's_sign": {"agree": 4, "disagree": 0}, "on_each_pair's_order": {"agree": 5, "disagree": 1}, "mean_difference": 0.41, "mean_absolute_difference_as_percent_of_the_mean_size": 17.2, "mean_absolute_difference_in_changes_between_members_as_percent_of_their_mean_size": 37.4}, "B2GP-PLYP-D3(BJ) against ωB97M-V": {"on_each_member's_sign": {"agree": 4, "disagree": 0}, "on_each_pair's_order": {"agree": 5, "disagree": 0, "too_close_to_tell": 1}, "mean_difference": 0.15, "mean_absolute_difference_as_percent_of_the_mean_size": 6.3, "mean_absolute_difference_in_changes_between_members_as_percent_of_their_mean_size": 25.7}, "CCSD(T) against ωB97M-V": {"on_each_member's_sign": {"agree": 4, "disagree": 0}, "on_each_pair's_order": {"agree": 5, "disagree": 0, "too_close_to_tell": 1}, "mean_difference": 0.0775, "mean_absolute_difference_as_percent_of_the_mean_size": 4.5, "mean_absolute_difference_in_changes_between_members_as_percent_of_their_mean_size": 26.0}}}, {"quantity": "the threshold at 0 K of dissociative ionisation, in eV", "methods_and_checks": ["A threshold is the least energy that an electron has to bring for the parts at rest, with no barrier or resonance calculated, and a negative one means that the step gives out energy. Single points in PySCF, in a triple-zeta basis with diffuse functions (quadruple zeta for CCSD(T)), on ωB97X-D3(BJ) structures, with a shared spin–orbit shift and, unless the value is vertical, zero-point energy. A member may never have been made. Each ion has the lowest form that any start reached. Other isomers weren't searched for, and may lie lower. The check that follows covers only the members that are marked as within it. On 16 measured thresholds of dissociative ionisation (of halomethanes, three hydrides and three carbonyls), ωB97M-V is off by a mean of 0.25 eV (2.1%), which passes the limit of 3% that was set beforehand, as do its trends."], "members": [{"member": "e⁻ + Ir(NH2) → Ir⁺ + NH2 + 2 e⁻", "note": "The methods disagree on the spin of Ir⁺: the triplet is lower in ωB97M-V, by up to 0.13 eV. The relaxed Ir⁺ is taken as the quintet in every method.", "ωB97M-V": 11.97, "PBE0-D3(BJ)": 11.89, "r²SCAN-D4": 12.04, "B2GP-PLYP-D3(BJ)": 11.92, "CCSD(T)": 11.78}, {"member": "e⁻ + IrF(NH2) → IrF⁺ + NH2 + 2 e⁻", "note": "The quartet of IrF(NH2) lies too close to its doublet to be sure of its spin. In the reference determinant of B2GP-PLYP-D3(BJ), IrF(NH2) is a mixture of spins (⟨S²⟩ is 1.01, against 0.75 for a pure doublet), which makes B2GP-PLYP-D3(BJ) less sure.", "ωB97M-V": 12.96, "PBE0-D3(BJ)": 13.07, "r²SCAN-D4": 13.29, "B2GP-PLYP-D3(BJ)": 13.16, "CCSD(T)": 13.21}, {"member": "e⁻ + IrF2(NH2) → IrF2⁺ + NH2 + 2 e⁻", "ωB97M-V": 13.16, "PBE0-D3(BJ)": 13.09, "r²SCAN-D4": 13.05, "B2GP-PLYP-D3(BJ)": 13.31, "CCSD(T)": 13.23}, {"member": "e⁻ + IrF3(NH2) → IrF3⁺ + NH2 + 2 e⁻", "note": "The methods disagree on the spin of IrF3⁺: the quartet is lower in PBE0-D3(BJ) and r²SCAN-D4, by up to 0.18 eV. The relaxed IrF3⁺ is taken as the doublet in every method. The spin–orbit shift, which is only rough for a transition metal's ions, is 0.36 eV for this value.", "ωB97M-V": 13.88, "PBE0-D3(BJ)": 13.93, "r²SCAN-D4": 13.99, "B2GP-PLYP-D3(BJ)": 13.88, "CCSD(T)": 13.93}], "agreement": {"margin": 0.05, "all methods": {"on_each_member's_sign": {"agree": 4, "disagree": 0}, "on_each_pair's_order": {"agree": 5, "disagree": 1}}, "PBE0-D3(BJ) against ωB97M-V": {"on_each_member's_sign": {"agree": 4, "disagree": 0}, "on_each_pair's_order": {"agree": 5, "disagree": 0, "too_close_to_tell": 1}, "mean_difference": 0.0025, "mean_absolute_difference_as_percent_of_the_mean_size": 0.6, "mean_absolute_difference_in_changes_between_members_as_percent_of_their_mean_size": 11.6}, "r²SCAN-D4 against ωB97M-V": {"on_each_member's_sign": {"agree": 4, "disagree": 0}, "on_each_pair's_order": {"agree": 5, "disagree": 1}, "mean_difference": 0.1, "mean_absolute_difference_as_percent_of_the_mean_size": 1.2, "mean_absolute_difference_in_changes_between_members_as_percent_of_their_mean_size": 22.9}, "B2GP-PLYP-D3(BJ) against ωB97M-V": {"on_each_member's_sign": {"agree": 4, "disagree": 0}, "on_each_pair's_order": {"agree": 6, "disagree": 0}, "mean_difference": 0.075, "mean_absolute_difference_as_percent_of_the_mean_size": 0.8, "mean_absolute_difference_in_changes_between_members_as_percent_of_their_mean_size": 15.2}, "CCSD(T) against ωB97M-V": {"on_each_member's_sign": {"agree": 4, "disagree": 0}, "on_each_pair's_order": {"agree": 5, "disagree": 0, "too_close_to_tell": 1}, "mean_difference": 0.045, "mean_absolute_difference_as_percent_of_the_mean_size": 1.1, "mean_absolute_difference_in_changes_between_members_as_percent_of_their_mean_size": 22.6}}}, {"quantity": "the threshold at 0 K of dissociative attachment, with the electron on what remains, in eV", "methods_and_checks": ["A threshold is the least energy that an electron has to bring for the parts at rest, with no barrier or resonance calculated, and a negative one means that the step gives out energy. Single points in PySCF, in a triple-zeta basis with diffuse functions (quadruple zeta for CCSD(T)), on ωB97X-D3(BJ) structures, with a shared spin–orbit shift and, unless the value is vertical, zero-point energy. A member may never have been made. Each ion has the lowest form that any start reached. Other isomers weren't searched for, and may lie lower. Thresholds of attachment aren't checked against measurements."], "members": [{"member": "e⁻ + Ir(NH2) → Ir⁻ + NH2", "ωB97M-V": 1.71, "PBE0-D3(BJ)": 1.63, "r²SCAN-D4": 1.61, "B2GP-PLYP-D3(BJ)": 1.6, "CCSD(T)": 1.45}, {"member": "e⁻ + IrF(NH2) → IrF⁻ + NH2", "note": "The quartet of IrF(NH2) lies too close to its doublet to be sure of its spin. In the reference determinant of B2GP-PLYP-D3(BJ), IrF(NH2) is a mixture of spins (⟨S²⟩ is 1.01, against 0.75 for a pure doublet), which makes B2GP-PLYP-D3(BJ) less sure.", "ωB97M-V": 2.01, "PBE0-D3(BJ)": 2.0, "r²SCAN-D4": 2.02, "B2GP-PLYP-D3(BJ)": 1.98, "CCSD(T)": 1.93}, {"member": "e⁻ + IrF2(NH2) → IrF2⁻ + NH2", "ωB97M-V": -0.05, "PBE0-D3(BJ)": 0.09, "r²SCAN-D4": 0.14, "B2GP-PLYP-D3(BJ)": 0.03, "CCSD(T)": -0.08}, {"member": "e⁻ + IrF3(NH2) → IrF3⁻ + NH2", "note": "The doublet of IrF3⁻ lies too close to its quartet to be sure of its spin.", "ωB97M-V": 0.09, "PBE0-D3(BJ)": 0.36, "r²SCAN-D4": 0.59, "B2GP-PLYP-D3(BJ)": 0.19, "CCSD(T)": 0.09}], "agreement": {"margin": 0.05, "all methods": {"on_each_member's_sign": {"agree": 3, "disagree": 1}, "on_each_pair's_order": {"agree": 6, "disagree": 0}}, "PBE0-D3(BJ) against ωB97M-V": {"on_each_member's_sign": {"agree": 3, "disagree": 0, "too_close_to_tell": 1}, "on_each_pair's_order": {"agree": 6, "disagree": 0}, "mean_difference": 0.08, "mean_absolute_difference_as_percent_of_the_mean_size": 13.0, "mean_absolute_difference_in_changes_between_members_as_percent_of_their_mean_size": 15.4}, "r²SCAN-D4 against ωB97M-V": {"on_each_member's_sign": {"agree": 3, "disagree": 0, "too_close_to_tell": 1}, "on_each_pair's_order": {"agree": 6, "disagree": 0}, "mean_difference": 0.15, "mean_absolute_difference_as_percent_of_the_mean_size": 20.7, "mean_absolute_difference_in_changes_between_members_as_percent_of_their_mean_size": 25.4}, "B2GP-PLYP-D3(BJ) against ωB97M-V": {"on_each_member's_sign": {"agree": 3, "disagree": 0, "too_close_to_tell": 1}, "on_each_pair's_order": {"agree": 6, "disagree": 0}, "mean_difference": 0.01, "mean_absolute_difference_as_percent_of_the_mean_size": 8.3, "mean_absolute_difference_in_changes_between_members_as_percent_of_their_mean_size": 9.5}, "CCSD(T) against ωB97M-V": {"on_each_member's_sign": {"agree": 3, "disagree": 0, "too_close_to_tell": 1}, "on_each_pair's_order": {"agree": 6, "disagree": 0}, "mean_difference": -0.0925, "mean_absolute_difference_as_percent_of_the_mean_size": 9.6, "mean_absolute_difference_in_changes_between_members_as_percent_of_their_mean_size": 10.6}}}]}